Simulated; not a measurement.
{"series": "OSiO*, on the clean faces of conductors", "what_changes": "the face", "about": "These values are gathered from the members' own records, and the series may have further members that aren't given here. A pair of members is compared in the methods that have both. The methods disagree on it if two put it in opposite orders, each by more than any stated margin, and it's otherwise too close to tell if one is within that margin. Signs are counted likewise. A percentage is null where the mean size is within the margin. Agreement between methods doesn't show that they're right.", "quantities": [{"quantity": "the energy of 2 H2O(g) + SiH4(g) → OSiO* + 4 H2(g), in eV", "methods_and_checks": ["Plane-wave PAW DFT. rev-vdW-DF2 made the structures and vibrations, from starts that learned potentials proposed, and r²SCAN+rVV10, optB88-vdW and RPBE are single points on those structures. optB88-vdW is close kin to rev-vdW-DF2, so their agreement shows little, and RPBE has no dispersion, so it binds large fragments too weakly. A star marks what is adsorbed. Each fragment is alone in its cell on a clean face, where a film that grows is crowded and rough. Energies are electronic, with no zero-point energy unless they say so. Against 9 binding energies of H, O and small molecules on Ru, Rh and Ir, derived from measurements, the mean absolute error was 0.33 eV (29% of the mean size) in rev-vdW-DF2, 0.49 (43%) in r²SCAN+rVV10, 0.33 (29%) in optB88-vdW and 0.29 (25%) in RPBE. In rev-vdW-DF2, all of them were too strong. RPBE's error is mostly that of NH₃ and two alkanes, which it binds too weakly or not at all. In rev-vdW-DF2, 7 differences between them of over 0.2 eV (0.61 on average) were 25% off, and 100% had the right sign. So rev-vdW-DF2 missed our pass mark (0.2 eV and 25%, with differences under 50% off and 85% right in sign). Trends between faces are barely tested. No measured case had a halogen, a precursor or a large ligand, or was on Mo or a compound. No measured case had B, Si, P, a bare cluster or a C–C scission, and the error in an energy of formation grows with each atom."], "members": [{"member": "Al₃Sc(111)", "rev-vdW-DF2": -3.28, "r²SCAN+rVV10": -3.25, "optB88-vdW": -3.5, "RPBE": -2.13}, {"member": "Al₃Ta(110)", "rev-vdW-DF2": -3.07, "r²SCAN+rVV10": -3.13, "optB88-vdW": -3.2, "RPBE": -2.26}, {"member": "Al₃Ti(110)", "note": "It moves an atom of the slab by 1.57 Å, so it doesn't simply lie on the face as that was cut.", "rev-vdW-DF2": -3.02, "r²SCAN+rVV10": -2.89, "optB88-vdW": -3.18, "RPBE": -1.87}, {"member": "C54-TiSi₂(111)", "rev-vdW-DF2": -2.21, "r²SCAN+rVV10": -2.05, "optB88-vdW": -2.38, "RPBE": -1.29}, {"member": "CoAl(110)", "rev-vdW-DF2": -2.4, "r²SCAN+rVV10": -2.32, "optB88-vdW": -2.58, "RPBE": -1.51}, {"member": "CoSi(100)", "rev-vdW-DF2": -2.24, "r²SCAN+rVV10": -2.38, "optB88-vdW": -2.3, "RPBE": -1.29}, {"member": "CoSi₂(111)", "rev-vdW-DF2": -2.43, "r²SCAN+rVV10": -2.58, "optB88-vdW": -2.53, "RPBE": -1.57}, {"member": "CsCl-type RuSi(110)", "note": "It moves an atom of the slab by 0.79 Å, so it doesn't simply lie on the face as that was cut. ", "rev-vdW-DF2": -1.71, "r²SCAN+rVV10": -1.62, "optB88-vdW": -2.02, "RPBE": -0.85}, {"member": "Ir(111)", "rev-vdW-DF2": -1.4, "r²SCAN+rVV10": -1.63, "optB88-vdW": -1.45, "RPBE": -0.41}, {"member": "Ir(211)", "rev-vdW-DF2": -2.7, "r²SCAN+rVV10": -3.07, "optB88-vdW": -2.69, "RPBE": -1.64}, {"member": "IrAl(110)", "rev-vdW-DF2": -2.69, "r²SCAN+rVV10": -2.66, "optB88-vdW": -2.94, "RPBE": -1.81}, {"member": "IrSi(011)", "rev-vdW-DF2": -2.97, "r²SCAN+rVV10": -3.08, "optB88-vdW": -3.08, "RPBE": -2.04}, {"member": "MnP-type RhSi(011)", "rev-vdW-DF2": -2.74, "r²SCAN+rVV10": -2.87, "optB88-vdW": -2.85, "RPBE": -1.84}, {"member": "Mo(110)", "rev-vdW-DF2": -3.3, "r²SCAN+rVV10": -3.31, "optB88-vdW": -3.43, "RPBE": -2.03}, {"member": "Mo(321)", "rev-vdW-DF2": -4.15, "r²SCAN+rVV10": -4.42, "optB88-vdW": -4.17, "RPBE": -3.13}, {"member": "Mo₃Si(110)", "rev-vdW-DF2": -2.56, "r²SCAN+rVV10": -2.54, "optB88-vdW": -2.65, "RPBE": -1.67}, {"member": "NbSi₂(10-12)", "rev-vdW-DF2": -2.77, "r²SCAN+rVV10": -2.75, "optB88-vdW": -2.93, "RPBE": -1.53}, {"member": "NiAl(110)", "rev-vdW-DF2": -2.42, "r²SCAN+rVV10": -2.43, "optB88-vdW": -2.61, "RPBE": -1.56}, {"member": "NiSi(111)", "rev-vdW-DF2": -2.88, "r²SCAN+rVV10": -2.99, "optB88-vdW": -3.06, "RPBE": -1.9}, {"member": "NiSi₂(111)", "rev-vdW-DF2": -2.72, "r²SCAN+rVV10": -2.9, "optB88-vdW": -2.84, "RPBE": -1.91}, {"member": "PtSi(011)", "rev-vdW-DF2": -3.07, "r²SCAN+rVV10": -3.18, "optB88-vdW": -3.27, "RPBE": -2.27}, {"member": "Rh(111)", "rev-vdW-DF2": -1.3, "r²SCAN+rVV10": -1.49, "optB88-vdW": -1.39, "RPBE": -0.33}, {"member": "Rh(211)", "rev-vdW-DF2": -2.8, "r²SCAN+rVV10": -3.13, "optB88-vdW": -2.81, "RPBE": -1.73}, {"member": "RhAl(110)", "rev-vdW-DF2": -2.47, "r²SCAN+rVV10": -2.44, "optB88-vdW": -2.69, "RPBE": -1.6}, {"member": "Ru(0001)", "rev-vdW-DF2": -1.92, "r²SCAN+rVV10": -2.07, "optB88-vdW": -1.99, "RPBE": -0.92}, {"member": "Ru(10-15)", "rev-vdW-DF2": -3.34, "r²SCAN+rVV10": -3.61, "optB88-vdW": -3.35, "RPBE": -2.31}, {"member": "RuAl(100)", "rev-vdW-DF2": -3.22, "r²SCAN+rVV10": -2.95, "optB88-vdW": -3.55, "RPBE": -2.46}, {"member": "TaSi₂(10-12)", "rev-vdW-DF2": -2.58, "r²SCAN+rVV10": -2.45, "optB88-vdW": -2.71, "RPBE": -1.43}, {"member": "tetragonal MoSi₂(112)", "note": "It moves distant atoms of the slab by up to 0.5 Å, so its energy may include a change of the face itself.", "rev-vdW-DF2": -2.67, "r²SCAN+rVV10": -2.76, "optB88-vdW": -2.75, "RPBE": -1.88}, {"member": "tetragonal WSi₂(112)", "note": "It moves distant atoms of the slab by up to 0.51 Å, so its energy may include a change of the face itself.", "rev-vdW-DF2": -2.75, "r²SCAN+rVV10": -2.91, "optB88-vdW": -2.84, "RPBE": -1.96}, {"member": "γ-TiAl(110)", "rev-vdW-DF2": -3.38, "r²SCAN+rVV10": -3.25, "optB88-vdW": -3.6, "RPBE": -2.05}, {"member": "δ-Ni₂Si(100)", "rev-vdW-DF2": -1.8, "r²SCAN+rVV10": -1.89, "optB88-vdW": -1.88, "RPBE": -0.87}, {"member": "θ-CuAl₂(001)", "note": "It moves an atom of the slab by 0.97 Å, so it doesn't simply lie on the face as that was cut.", "rev-vdW-DF2": -3.28, "r²SCAN+rVV10": -3.16, "optB88-vdW": -3.62, "RPBE": -2.31}], "agreement": {"margin": 0.05, "all methods but RPBE": {"on_each_member's_sign": {"agree": 33, "disagree": 0}, "on_each_pair's_order": {"agree": 438, "disagree": 43, "too_close_to_tell": 47}}, "all methods": {"on_each_member's_sign": {"agree": 33, "disagree": 0}, "on_each_pair's_order": {"agree": 414, "disagree": 67, "too_close_to_tell": 47}}, "r²SCAN+rVV10 against rev-vdW-DF2": {"on_each_member's_sign": {"agree": 33, "disagree": 0}, "on_each_pair's_order": {"agree": 459, "disagree": 14, "too_close_to_tell": 55}, "mean_difference": -0.0582, "mean_absolute_difference_as_percent_of_the_mean_size": 5.0, "mean_absolute_difference_in_changes_between_members_as_percent_of_their_mean_size": 26.3}, "optB88-vdW against rev-vdW-DF2": {"on_each_member's_sign": {"agree": 33, "disagree": 0}, "on_each_pair's_order": {"agree": 473, "disagree": 7, "too_close_to_tell": 48}, "mean_difference": -0.139, "mean_absolute_difference_as_percent_of_the_mean_size": 5.2, "mean_absolute_difference_in_changes_between_members_as_percent_of_their_mean_size": 15.2}, "RPBE against rev-vdW-DF2": {"on_each_member's_sign": {"agree": 33, "disagree": 0}, "on_each_pair's_order": {"agree": 445, "disagree": 28, "too_close_to_tell": 55}, "mean_difference": 0.966, "mean_absolute_difference_as_percent_of_the_mean_size": 36.1, "mean_absolute_difference_in_changes_between_members_as_percent_of_their_mean_size": 24.4}}}]}